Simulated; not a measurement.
{"formula": "GaAl3N4", "space_group": "Pmn2_1", "property": "point defect", "of": {"defect": "Ho on Ga's site"}, "method": {"name": "r²SCAN supercell at one k-point, searched from several starting structures in PBEsol, corrected for its size, and set against HSE06's band edges, with the 4f electrons of Ho held in the core, as many as Ho³⁺ has", "program": "VASP 6.6.1, with our DFT code for the band edges and the permittivity, and pydefect 0.10.1 for the correction", "known_error": "This sort of defect wasn't checked systematically, but donors' levels deeper than 0.1 eV were 0.4 eV from measured ones on average, and anion vacancies' 0.6 eV; any level at which the 4f shell of Ho gains or loses an electron is missing, and so is any charge that needs one, and localised holes were up to 0.8 eV too deep; formation energies were 0.5 eV off for Schottky and Frenkel pairs, nearly all in halides, and a like calculation of neutral oxygen vacancies was 0.8 eV off."}, "notes": ["Charges from +2 to −2 were calculated, in a supercell of 64 atoms whose images lie 9.7 Å apart. There, at one mean-value k-point, away from Γ, VASP relaxed twelve defect structures with PBEsol, and then, with r²SCAN, the best at each charge that the defect held. A relaxation stops, often at its first step in the second functional, once it is predicted to gain under 4 meV more in the first or 8 meV in the second, and that gain is counted. One that runs out of steps may have up to 50 meV left. The size correction (after Kumagai and Oba) uses a static permittivity of 8.1 to 9.4 by axis.", "The 4f electrons of Ho are held in the core, so any band edge, level or trapping that they would bring is left out.", "N₂ is taken as no richer than at 1000 K and 1 bar, and all else is at 0 K.", "An electron that might trap itself beside it wasn't sought. Only the nearest neighbours are listed, so longer bonds may be left out. HSE06 often makes so wide a gap too narrow, by a few tenths of an eV or, in the widest, by over 2 eV, so levels may lie further from one edge or both than is given, and one just inside the true gap may be missed. The edges' error also passes into the formation energies of charged states, and of those with a shallow or localised carrier.", "The remaining notes are on the crystal's structure and ground state.", "The gap in r²SCAN is typically 20 to 30% too narrow, by our tests."], "values": {"host_band_gap_eV": 4.96, "stable_charges": [1, 0], "transition_levels": [{"charges": "+1/0", "above_valence_band_eV": 0.32, "below_conduction_band_eV": 4.64, "kind": "hole localised at the defect"}], "formation_energy_with_fermi_level_at_valence_band_top_eV": {"+1": 1.43, "0": 1.75, "-1": 7.52}, "formation_energy_with_fermi_level_in_mid_gap_eV": 1.75, "growth_for_these_energies": {"favours_the_defect": "most", "chemical_potentials_from_elements_at_0_K_eV": {"Ho": -3.06, "Ga": -0.28}, "in_equilibrium_with": ["solid AlN from the Materials Project", "solid HoN from the Materials Project"]}, "unpaired_electrons_outside_4f_shells": {"+1": 1, "0": 0}, "capture_of_a_carrier": {"charge_before": 1, "captures": "electron", "zero_phonon_line_eV": 4.64, "relaxation_energy_eV": 0.61, "mean_phonon_energy_meV": 70, "huang_rhys_factor": 8.7, "classical_barrier_to_nonradiative_capture_eV": 6.68, "emission_peak_if_radiative_eV": 4.03, "emission_width_at_300_K_eV": 0.52}}, "structure": {"cell": {"a": 6.248, "b": 5.41, "c": 5.039}, "sites": [["Ga", "2a", 0, 0.1661, 0], ["Al", "2a", 0, 0.8314, 0.4996], ["Al", "4b", 0.2499, 0.3339, 0.4995], ["N", "2a", 0, 0.1651, 0.3899], ["N", "2a", 0, 0.8248, 0.876], ["N", "4b", 0.2444, 0.6631, 0.3758]], "relaxed_in": "r²SCAN", "starting_structure": "a calculated one from the Alexandria database"}, "ground_state": {"method": "r²SCAN", "program": "our DFT code", "energy_above_hull_meV_per_atom": 2, "magnetic_order": "none"}, "notes_on_the_results": {"notes": ["Aligned by the mean electrostatic potential, HSE06's valence-band top lies 0.64 eV below r²SCAN's, and its conduction-band bottom 0.12 eV above r²SCAN's, whose gap is 4.20 eV with the supercell's settings. Unless it is said below, a deep level stays put while those edges move, so its depth changes by that edge's shift.", "At the level (+1/0) the hole is localised on and around one N (one with 3 Al and 1 Ho neighbours). Its energy is taken from the orbital that it empties, in the distorted cell with that orbital filled, since r²SCAN would spread it out, and moves with the valence-band top from r²SCAN to HSE06.", "At a charge of 0, it has 4 N at 2.17 to 2.21 Å, where Ga had 4 N at 1.95 Å. At a charge of +1 the defect has the localised hole. 42% of its orbital is on one N, with 28% on one Ho and 7% on another N nearby. The first N's 3 bonds to Al, of 1.86 Å, lengthen by between 0.04 and 0.07 Å, and its bond to Ho, of 2.17 Å, lengthens by 0.02 Å.", "These energies put the crystal 2 meV per atom above its competing phases of other formulas, which is within the functional's error, so it is taken as level with them, which narrows the chemical potentials' range or fixes them.", "At a charge of +1 the defect can capture an electron from the conduction-band bottom, which frees 4.64 eV. The atoms then move, by 1.9 amu^½ Å in mass-weighted distance, and give 0.61 eV to phonons, so the emission peaks at 4.03 eV. Of that relaxation, 0.20 eV is the correction for the cell's size, mostly for the ions' polarisation beyond it. The motion and its forces are only those within the cell. By the forces that set off that motion, the phonons' mean energy is 70 meV, and so the Huang–Rhys factor is 8.7. That makes the band 0.49 eV wide at half its height in the cold, and 0.52 eV at 300 K. The two states' parabolas cross 6.7 eV up, which is the classical barrier to capture without light. Any error in HSE06's gap passes into these energies. Stiff modes rule the phonons' mean energy, so the Huang–Rhys factor is a lower bound. This isn't the light of a transition within Ho's own d or f shells, which wasn't calculated. In our tests in GaN, this method's emission peaks were 0.15 to 0.9 eV too low."]}, "run_times": {"this_property": ["Our DFT code, r²SCAN single point (16 atoms, 54 k-points): 5 s on 4 vCPUs (AMD EPYC).", "Our DFT code, HSE06 single point (16 atoms, 36 k-points): 19 s on 16 vCPUs (AMD EPYC).", "Our DFT code, r²SCAN single point with band energies (16 atoms, 108 k-points, bands at 4 k-points): 7 s on 4 vCPUs (AMD EPYC).", "Our DFT code, r²SCAN DFPT Γ-point phonons, permittivity and Born charges with their ground state (16 atoms, 54 k-points, further k-points of its own for the field's response): 25 s on 16 vCPUs (AMD EPYC).", "pydefect, finite-size charge corrections, 19 runs: 2 to 4 s each on 4 vCPUs (AMD EPYC), summing to 49 s.", "Its runs, timed or not, include those on the perfect crystal, and any on an element, but not those behind its hull of competing phases."]}}